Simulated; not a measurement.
{"formula": "LaRh3B2", "space_group": "P6/mmm", "property": "Bader charges", "method": {"name": "r²SCAN, with Bader's analysis of the density", "program": "our DFT code", "known_error": "In our tests on over 100 crystals, our DFT code's and VASP's mean charges of an element differed by 0.01 e in the median, and by about 0.3 e at most, in perchlorates, where our DFT code's match a calculation with all the electrons."}, "notes": ["A Bader charge is not an oxidation state: in a salt it's usually smaller, and in an alloy it also counts how the atoms share the space.", "Our own script averages the atoms' charges, and gives any maximum of the density on a bond between two like atoms of a non-metal or metalloid to those atoms.", "Electrons between the atoms, as in an electride, count as an atom's unless the density has a maximum there."], "structure": {"cell": {"a": 5.496, "c": 3.128}, "sites": [["La", "1a", 0, 0, 0], ["Rh", "3g", 0.5, 0, 0.5], ["B", "2c", "1/3", "2/3", 0]], "relaxed_in": "r²SCAN", "starting_structure": "a measured one from the Crystallography Open Database"}, "values": {"mean_charges_e": {"La": 1.49, "Rh": -0.41, "B": -0.14}, "mean_basin_volumes_Å3": {"La": 18.4, "Rh": 15.7, "B": 8.1}}, "ground_state": {"method": "r²SCAN", "program": "our DFT code", "energy_above_hull_meV_per_atom": 20, "magnetic_order": "none"}, "run_times": {"this_property": ["Our DFT code, r²SCAN single point with Bader charges (6 atoms, 1,296 k-points): 16 s on 4 vCPUs (AMD EPYC)."]}}